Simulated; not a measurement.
{"formula": "CsBa2SnS4Cl", "space_group": "P2_1/c", "property": "the gap and the moments in a hybrid functional", "method": {"name": "a hybrid functional, starting from the crystal as relaxed in r²SCAN+rVV10", "program": "dft", "settings": {"hybrid": "B3LYP"}, "run_in": "B3LYP", "as_run": ["The DFT code calculated the crystal as relaxed in r²SCAN+rVV10, with no atom moved, in B3LYP, which has 20% exact exchange at every range, with parameters fitted to molecules."], "in_general": "Bands and any moments are made self-consistent in the hybrid from the ground state's magnetic order, with atoms held and without spin–orbit coupling. The less a crystal screens, the more exact exchange it needs. In our tests against 125 nonmagnetic solids' measured gaps, HSE06 was mostly nearer where PBE0 gave under 5 eV, which averaged 0.5 too wide. PBE0 was nearer above. Beyond 6.5 eV both fell short. The DFT code gives the levels and the moments, and our own scripts find the band edges among them."}, "notes": ["The DFT code calculated the crystal as relaxed in r²SCAN+rVV10, with no atom moved, in B3LYP, which has 20% exact exchange at every range, with parameters fitted to molecules."], "structure": {"cell": {"a": 9.986, "b": 8.824, "c": 12.534, "beta": 90.74}, "sites": [["Cs", "4e", 0.0214, 0.0844, 0.328], ["Ba", "4e", 0.2473, 0.6032, 0.4769], ["Ba", "4e", 0.4798, 0.0936, 0.3219], ["Sn", "4e", 0.2576, 0.1883, 0.5995], ["S", "4e", 0.06, 0.1746, 0.0582], ["S", "4e", 0.2809, 0.1279, 0.7852], ["S", "4e", 0.2828, 0.5387, 0.9991], ["S", "4e", 0.4466, 0.1585, 0.0619], ["Cl", "4e", 0.2832, 0.6713, 0.7262]], "relaxed_in": "r²SCAN+rVV10", "starting_structure": "a measured one from the Crystallography Open Database"}, "values": {"band_gap_by_B3LYP_in_eV": 4.07}, "notes_on_the_results": {"notes": ["Band gap (B3LYP): 4.07 eV, direct, at Γ. r²SCAN+rVV10's own gap is 3.14 eV, from Γ to a point near k = (0.01, 0.44, 0.07), and its least direct gap is 3.15 eV. Here k is in the reciprocal axes of the conventional cell."]}, "run_times": {"this_calculation": ["B3LYP single point with band energies (36 atoms, 4 k-points, bands at 7 k-points): 79 s on 32 vCPUs (AMD EPYC)."]}}